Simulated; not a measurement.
{"formula": "CoP", "space_group": "Pnma", "property": "the elastic constants, and the bulk, shear and Young's moduli", "method": {"name": "small strains, starting from the crystal as relaxed in MS2", "program": "VASP 6.6.1", "run_in": "MS2", "as_run": ["VASP strained the relaxed crystal, in MS2."], "in_general": "The cell is strained slightly along each independent direction, its atoms are relaxed, and the elastic constants are read from the stresses, in the ground state's own method and magnetic order. The moduli are Hill's means for a dense polycrystal at 0 K. They say how a perfect crystal gives at first, and nothing of when it yields or breaks. Our DFT code, VASP or ABINIT gives the forces and stresses, and our own scripts fit the constants to them. Outside our DFT code they also relax the atoms, and they correct VASP's stress for its cutoff.", "caveats": ["In our tests on magnetic metals, MS2's runs in VASP on one structure settled in states up to 0.17 eV per atom apart."]}, "notes": ["VASP strained the relaxed crystal, in MS2."], "values": {"bulk_modulus_in_GPa": 190, "shear_modulus_in_GPa": 117, "Young's_modulus_in_GPa": 291}, "structure": {"cell": {"a": 5.024, "b": 3.268, "c": 5.511}, "sites": [["Co", "4c", -0.0006, 0.25, 0.2005], ["P", "4c", 0.1907, 0.25, 0.5822]], "relaxed_in": "MS2", "starting_structure": "a measured one from the Crystallography Open Database"}, "notes_on_the_results": {"notes": ["Elastic constants in GPa (atoms relaxed under strains of about 2%, x along a and y in the plane of a and b): C₁₁ = 360, C₁₂ = 122, C₁₃ = 103, C₂₂ = 325, C₂₃ = 132, C₃₃ = 314, C₄₄ = 104, C₅₅ = 147, C₆₆ = 127.", "A polycrystal, by Hill's mean: bulk modulus 190 GPa, shear modulus 117 GPa, Young's modulus 291 GPa, Poisson's ratio 0.24."]}, "run_times": {"this_calculation": ["The learned potential PET-OMat, finite-difference Hessian to precondition DFT's relaxation, 7 runs (8 atoms): 10 s each on 4 vCPUs (AMD EPYC), summing to 70 s.", "VASP, MS2 relaxation in a fixed cell for the elastic constants, 7 runs (8 atoms, 3,528 k-points, spin-polarised): from 23 min (2 steps) to 2.8 h (3 steps) on 32 vCPUs (AMD EPYC), summing to 12 h.", "Together these used 382 vCPU-hours."]}}